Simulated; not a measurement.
{"formula": "SrLa2ZrO6", "space_group": "R3", "property": "orbital make-up of the electronic states", "method": {"name": "r²SCAN, with Löwdin's projections of the states", "program": "our DFT code", "known_error": "In our tests on 61 crystals, our DFT code and VASP agreed within 0.05 eV on a centre and 1 point on a share nine times in ten, but another choice of orbitals often changes a share by 10 to 60% of itself, and typically moves a centre by 0.1 eV, or by 0.3 for an early metal's d and 0.7 for a metal's p."}, "notes": ["Our DFT code projects the states on free atoms' orbitals, made orthogonal by Löwdin's method, and our own script averages over energy, so counts and shares are approximate.", "A shell's centre is the mean energy of the middle 80% of its filled states, over all its element's atoms, and its marks are the means around their 10% and 90% points. Its count includes its share of the bonds, so a formally empty shell has one too.", "What a shell has below the lowest energy that is counted, as in the 2s bands of N, O and F, is left out, so its count can be short.", "Energies are from the valence-band top, and states are counted down to −12 eV. A shell may have gaps between its marks, so its centre is a mean and needn't be a level. Weight in a distant band can pull a mark far out, and the centre too.", "The shares of the highest filled and the lowest empty state are means over any states that are degenerate with them. Those within 0.3 eV can differ, since a flatter band nearby can outweigh that state.", "The rest of the states lies in shells that aren't named, such as most elements' outer s, or in no orbital, as between the atoms. At the lowest empty state it is so large that the named shells are a poor description. Most metals' empty p shells aren't projected on, so their neighbours' counts and shares take in part of that weight.", "The empty d shell of Sr is projected on for the shares, and not for the counts.", "The d shells of Sr and La are wide enough to take in part of the neighbours' states, so their weight in the filled states can be too high.", "The f shell of La is empty in the free atom, so its count is mixed in from other states, and its weight in the filled states depends much on the projection.", "r²SCAN puts the empty f levels of La too low, so their share of the lowest empty states can be too high.", "The remaining notes are on the crystal's structure and ground state.", "The gap in r²SCAN is typically 20 to 30% too narrow, by our tests."], "values": {"filled_shells": {"La 5d": {"electrons_per_atom": 1.2, "centre_eV": -1.94, "lower_mark_eV": -2.8, "upper_mark_eV": -0.8}, "La 4f": {"electrons_per_atom": 0.2, "centre_eV": -1.03, "lower_mark_eV": -2.3, "upper_mark_eV": -0.2}, "Zr 4d": {"electrons_per_atom": 1.8, "centre_eV": -2.34, "lower_mark_eV": -2.8, "upper_mark_eV": -1.4}, "O 2p": {"electrons_per_atom": 4.9, "centre_eV": -1.37, "lower_mark_eV": -2.6, "upper_mark_eV": -0.3}}, "shares_within_0.3_eV_of_the_valence_band_top_percent": {"O 2p": 90, "La 4f": 2, "La 5d": 2, "Sr 4d": 1, "the rest": 5}, "shares_within_0.3_eV_of_the_conduction_band_bottom_percent": {"Zr 4d": 29, "La 5d": 25, "La 4f": 24, "Sr 4d": 9, "O 2p": 6, "the rest": 7}, "shares_of_the_highest_filled_state_percent": {"O 2p": 92, "La 4f": 2, "La 5d": 1, "the rest": 5}, "shares_of_the_lowest_empty_state_percent": {"La 4f": 12, "La 5d": 10, "Zr 4d": 7, "Sr 4d": 7, "O 2p": 3, "the rest": 60}}, "structure": {"cell": {"a": 6.034, "c": 15.243}, "sites": [["Sr", "3a", 0, 0, 0], ["La", "3a", 0, 0, 0.2278], ["La", "3a", 0, 0, 0.7289], ["Zr", "3a", 0, 0, 0.5096], ["O", "9b", 0.0511, 0.3382, 0.1136], ["O", "9b", 0.0652, 0.6646, 0.271]], "relaxed_in": "r²SCAN", "starting_structure": "a calculated one from the Alexandria database"}, "ground_state": {"method": "r²SCAN", "program": "our DFT code", "energy_above_hull_meV_per_atom": 67, "magnetic_order": "none"}, "run_times": {"this_property": ["Our DFT code, r²SCAN single point with density of states, 2 runs (10 atoms, 5×5×5 k-mesh, 11×11×11 k-mesh for the density of states): 24 to 28 s each on 16 vCPUs (AMD EPYC).", "Of these, the runs added for the analysis of the shells (methods run: r²SCAN) used 7.5 vCPU-minutes.", "Of these, the runs added for the analysis of the band edges (methods run: r²SCAN) used 6.4 vCPU-minutes.", "A calculation may also rest on runs that weren't added for it."]}}